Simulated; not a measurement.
{"formula": "Y2VPt3Ge4", "space_group": "P-4m2", "property": "altermagnetism and spin splitting", "method": {"name": "r²SCAN", "program": "dft", "known_error": "Its classing of a given order agreed with a second analysis for all 137 antiferromagnets in our tests, so it is as sure as the calculated order and structure."}, "notes": ["In the calculated order, spins are opposed in all of the V–V pairs at 4.16 Å and in none at 5.88 Å. The real crystal's pattern can be another.", "The values leave out spin–orbit coupling.", "The remaining notes are on the crystal's structure and ground state.", "r²SCAN can give a metal moments that are too large, or that the real one lacks, and can choose the wrong order."], "values": {"is_altermagnet": false, "largest_spin_moment_within_a_sphere_μB": 2.02}, "structure": {"cell": {"a": 4.157, "c": 10.663}, "sites": [["Y", "2g", 0, 0.5, 0.2481], ["V", "1a", 0, 0, 0], ["Pt", "1b", 0.5, 0.5, 0], ["Pt", "2g", 0, 0.5, 0.6327], ["Ge", "1c", 0.5, 0.5, 0.5], ["Ge", "1d", 0, 0, 0.5], ["Ge", "2g", 0, 0.5, 0.8627]], "relaxed_in": "r²SCAN", "starting_structure": "a calculated one from the Alexandria database"}, "ground_state": {"method": "r²SCAN", "program": "dft", "energy_above_hull_meV_per_atom": 36, "magnetic_order": "antiferromagnetic"}, "notes_on_the_results": {"notes": ["It isn't an altermagnet, since a translation takes one spin's atoms to the other's, which makes the two spins' bands the same at every k-point. None of the orders that were searched is one."]}}